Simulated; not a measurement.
{"material": "amorphous SiO₂/largely crystalline HfO₂ with an oxide layer of 75% Pm and 25% W", "family": "dipole layers between amorphous silica and largely crystalline hafnia", "design": {"dopant": "W", "codopant": "Pm", "share": 75}, "added_cations_1e14_per_cm2": {"Pm": 5.44, "W": 1.81}, "method": "Learned potentials made this structure. NEP89 quenched the two films, and PET-MAD relaxed them, and then, with every mass set to 25 u, melted the middle of the stack at 5000 K, held it at 3200 K for 4.5 ps, cooled it to 1400 K in 9 ps and then to 100 K, and relaxed it. r²SCAN in our DFT code at 500 eV (PAW, Γ point, dipole correction) then relaxed it for up to 12 steps, towards 0.12 eV/Å. Atoms tagged 0 stayed where the potentials put them, and those tagged 2 moved as one body. The undoped stacks' and crystalline oxides' values were calculated beforehand in our DFT code, with the same PAW files. A threshold shift is the vacuum step of a blank, which is the same stack with a layer of HfO₂, less this stack's. The learned potential is poor for open 4f shells, so it melted La in place of Pm, and only the DFT relaxation tells the two apart. There Pm is trivalent, with its 4f electrons held in the core, so their levels are left out of the gap.", "check_against_measurements": "This method missed its check: for six elements, differences between mean shifts were 0.32 V off, where 0.25 was allowed and predicting no change gives 0.44. That supports a large change's direction, and not its size. The other quantities are unchecked. No measured shift was compared for Pm. No measured shift was compared for W.", "limits": "There is no silicon channel, gate metal or fixed charge, and the layer was put at the interface by hand. The potentials have no explicit long-range electrostatics. PET-MAD's energies favour large dipoles more than r²SCAN's do, so it probably exaggerates differences between layers. The slab's free faces can set its gap. The melt's height is fixed by an assumed volume for each oxide, which the added thickness mostly repeats.", "note": "This is one small glass. Its step scatters from glass to glass by 0.6 to 1.2 V, depending on the layer, so only the mean of many is a prediction. A state's shares are as our DFT code divides it among the atoms, and another division would give other shares.", "caution": "Some of these results are doubtful; see the notes after them.", "zero_of_the_shifts": "The blank only adds HfO₂ to HfO₂, which should shift nothing, yet its vacuum step lies 0.26 ± 0.05 V from that of the stack with no layer, for an unknown cause. So the zero of these shifts is unsure by about that much, and those from the blank were mostly more negative than the measured ones.", "threshold_shift_of_all_cells_V": {"mean": -0.418, "standard_error": 0.075, "cells": 128, "mean_from_the_stack_with_no_layer": -0.153}, "r2SCAN": {"vacuum_step_hafnia_less_silica_eV": -1.063, "slab_gap_eV": 3.454, "highest_filled_state_shares": {"O": 0.95, "Si": 0.0, "Hf": 0.05, "Pm": 0.0, "W": 0.0}, "lowest_empty_state_shares": {"O": 0.42, "Si": 0.01, "Hf": 0.03, "Pm": 0.03, "W": 0.51}, "threshold_shift_V": 0.095, "largest_force_left_eV_per_angstrom": 0.049, "dopants": {"Pm": {"effective_coordination_number": 5.44, "oxygen_bond_angstrom": 2.377, "share_of_its_oxygens_on_Si": 0.27, "share_of_its_oxygens_on_Hf": 0.54}, "W": {"effective_coordination_number": 4.36, "oxygen_bond_angstrom": 1.81, "share_of_its_oxygens_on_Si": 0.22, "share_of_its_oxygens_on_Hf": 0.22}}, "Si_O_Si_bridges": 44, "oxygens_on_one_Si": 8, "O_O_bonds": 0}, "structure_from_the_learned_potentials": {"cell_angstrom": [10.5, 10.5, 30.0], "elements": "O O O Si O O Si O O Si Si Si O O Si Si O Si O Si O Si Si Si O O Si O Si O O O Si Si O O Si O O Si O O Si O O O O O O O O O O Si O Si Si O O Si O O O O O O O O Si O O O O Hf Hf O O O O O O O O Hf Hf O O Hf O O O Hf O O O O Hf Hf O O O O Hf O Hf O O O Hf O Hf Hf O O O O O Hf Hf Hf O O O Hf Hf O O Hf O Hf O O O Hf O Hf O O O O Hf O Hf O Pm Pm W O O O O Pm O O O Pm O O Pm O O O O Pm O W O", "tags": "01101111001111000100001000001101110101111011110100001100111001111000101021211221222121121211111111222211122221221211122112212211122222112112221111111111111111111111111", "positions_angstrom": [[9.99, 1.163, 5.467], [7.135, 0.667, 11.229], [3.984, 10.331, 9.716], [6.334, 0.602, 7.257], [10.408, 8.065, 9.388], [5.552, 2.729, 15.24], [3.996, 2.877, 14.664], [0.965, 7.886, 11.766], [8.33, 4.993, 7.96], [7.31, 4.896, 9.224], [0.114, 1.545, 9.275], [4.456, 8.786, 9.901], [8.123, 8.911, 10.121], [0.301, 2.818, 10.269], [10.016, 8.405, 7.848], [2.273, 7.023, 7.077], [2.165, 5.665, 6.179], [7.102, 7.832, 10.759], [5.89, 4.426, 8.544], [10.462, 2.546, 6.256], [2.137, 4.033, 8.249], [7.879, 7.685, 6.034], [3.133, 3.386, 11.761], [8.198, 4.75, 6.343], [9.816, 9.944, 7.347], [5.176, 10.099, 6.705], [4.969, 8.501, 6.927], [7.59, 0.715, 6.239], [7.996, 4.005, 12.117], [7.061, 6.411, 9.923], [8.616, 7.689, 7.472], [7.21, 2.996, 13.054], [0.248, 2.928, 11.857], [0.186, 7.056, 10.617], [2.608, 6.528, 8.602], [7.716, 3.976, 10.503], [9.007, 10.452, 6.022], [1.657, 3.412, 12.448], [3.203, 4.584, 10.64], [7.873, 0.015, 9.979], [2.369, 10.172, 11.781], [3.49, 7.952, 6.483], [2.414, 8.543, 11.906], [9.393, 6.554, 11.422], [9.312, 0.727, 9.718], [9.346, 7.164, 14.162], [8.546, 9.016, 5.27], [3.247, 4.05, 15.428], [6.987, 0.029, 8.622], [0.841, 7.789, 7.127], [8.214, 6.169, 5.5], [1.482, 3.083, 5.896], [3.235, 8.008, 10.617], [8.603, 6.823, 12.824], [6.249, 7.796, 6.189], [5.566, 3.624, 7.145], [2.241, 5.172, 9.429], [7.446, 7.84, 12.357], [1.48, 0.674, 9.464], [2.477, 4.132, 6.664], [10.492, 2.224, 7.839], [9.594, 3.879, 12.372], [5.674, 8.585, 10.901], [3.328, 1.982, 10.965], [2.846, 10.027, 18.507], [5.664, 2.043, 7.457], [4.088, 3.887, 6.516], [4.992, 8.235, 8.516], [2.748, 0.563, 10.462], [6.736, 4.058, 6.096], [0.873, 5.65, 10.164], [9.41, 3.754, 5.913], [3.49, 0.348, 22.716], [8.894, 7.257, 20.504], [2.078, 5.605, 23.201], [2.478, 3.969, 19.048], [7.656, 7.218, 18.967], [8.699, 2.106, 24.68], [8.701, 9.102, 24.682], [2.27, 5.62, 21.08], [0.963, 0.355, 22.915], [6.214, 3.856, 22.916], [0.641, 9.106, 24.727], [6.347, 5.774, 19.16], [9.995, 0.354, 24.308], [0.193, 0.373, 19.358], [4.778, 5.466, 20.444], [2.079, 9.105, 23.201], [4.373, 9.324, 16.306], [8.7, 5.606, 24.683], [9.933, 8.992, 20.738], [8.772, 3.892, 20.606], [7.425, 1.746, 21.008], [4.858, 7.272, 18.606], [7.496, 5.66, 21.096], [7.388, 9.543, 21.025], [3.581, 7.311, 20.572], [4.647, 9.242, 18.328], [8.742, 7.349, 22.723], [3.449, 9.103, 24.674], [8.743, 0.35, 22.724], [0.64, 2.106, 24.728], [1.036, 8.962, 19.264], [4.701, 9.152, 20.449], [0.997, 5.562, 19.357], [6.215, 0.357, 22.915], [3.489, 3.852, 22.718], [0.961, 3.855, 22.913], [4.742, 7.355, 24.302], [10.258, 2.282, 15.097], [7.33, 9.106, 23.208], [2.077, 2.106, 23.2], [10.004, 5.529, 20.783], [5.888, 2.105, 24.729], [7.368, 3.972, 19.216], [8.145, 0.434, 14.236], [2.232, 2.264, 21.057], [4.742, 0.354, 24.301], [9.995, 3.854, 24.307], [0.992, 2.215, 19.475], [4.9, 2.216, 20.17], [0.964, 7.354, 22.914], [6.216, 7.356, 22.917], [3.674, 3.721, 20.646], [4.742, 3.855, 24.302], [5.889, 5.605, 24.73], [1.084, 2.152, 17.426], [9.073, 0.326, 20.738], [5.727, 4.848, 17.401], [7.329, 2.106, 23.207], [3.447, 2.103, 24.671], [3.449, 5.606, 24.672], [0.642, 5.604, 24.727], [9.994, 7.354, 24.307], [2.628, 7.489, 15.713], [10.036, 3.529, 16.875], [3.491, 7.351, 22.716], [8.952, 5.01, 16.048], [10.204, 3.809, 18.978], [8.74, 3.853, 22.724], [7.33, 5.606, 23.209], [5.889, 9.107, 24.729], [5.72, 0.391, 20.73], [10.33, 7.232, 18.954], [6.911, 4.733, 15.158], [6.012, 0.955, 13.111], [4.191, 8.168, 14.817], [10.383, 1.397, 12.402], [7.689, 5.423, 12.909], [3.052, 8.055, 13.288], [4.193, 3.34, 13.004], [2.018, 0.302, 16.369], [2.14, 8.734, 21.013], [5.203, 6.736, 15.09], [2.344, 7.119, 18.944], [6.321, 2.439, 17.817], [9.942, 2.207, 20.873], [0.648, 9.113, 17.23], [3.405, 5.617, 17.009], [0.938, 5.297, 17.221], [6.006, 0.183, 18.704], [3.37, 1.399, 14.688], [8.387, 2.475, 17.12], [10.493, 7.203, 16.199], [0.328, 10.061, 14.609], [9.83, 0.897, 14.089], [5.196, 9.337, 13.885]]}, "structure_after_r2SCAN": {"cell_angstrom": [10.5, 10.5, 30.0], "elements": "O O O Si O O Si O O Si Si Si O O Si Si O Si O Si O Si Si Si O O Si O Si O O O Si Si O O Si O O Si O O Si O O O O O O O O O O Si O Si Si O O Si O O O O O O O O Si O O O O Hf Hf O O O O O O O O Hf Hf O O Hf O O O Hf O O O O Hf Hf O O O O Hf O Hf O O O Hf O Hf Hf O O O O O Hf Hf Hf O O O Hf Hf O O Hf O Hf O O O Hf O Hf O O O O Hf O Hf O Pm Pm W O O O O Pm O O O Pm O O Pm O O O O Pm O W O", "tags": "01101111001111000100001000001101110101111011110100001100111001111000101021211221222121121211111111222211122221221211122112212211122222112112221111111111111111111111111", "positions_angstrom": [[9.99, 1.163, 5.467], [7.046, 0.686, 11.236], [3.943, 10.315, 9.665], [6.334, 0.602, 7.257], [10.375, 8.056, 9.386], [5.431, 2.514, 15.19], [3.882, 2.764, 14.605], [0.929, 7.875, 11.739], [8.33, 4.993, 7.96], [7.31, 4.896, 9.224], [0.078, 1.525, 9.267], [4.434, 8.784, 9.888], [8.094, 8.935, 10.177], [0.329, 2.812, 10.229], [10.016, 8.405, 7.848], [2.273, 7.023, 7.077], [2.165, 5.665, 6.179], [7.069, 7.823, 10.758], [5.89, 4.426, 8.544], [10.462, 2.546, 6.256], [2.137, 4.033, 8.249], [7.879, 7.685, 6.034], [3.1, 3.327, 11.711], [8.198, 4.75, 6.343], [9.816, 9.944, 7.347], [5.176, 10.099, 6.705], [4.969, 8.501, 6.927], [7.59, 0.715, 6.239], [7.982, 4.002, 12.154], [7.046, 6.423, 9.884], [8.616, 7.689, 7.472], [7.198, 2.988, 13.101], [0.241, 2.904, 11.815], [0.146, 7.032, 10.605], [2.608, 6.528, 8.602], [7.673, 4.003, 10.54], [9.007, 10.452, 6.022], [1.64, 3.38, 12.434], [3.191, 4.58, 10.647], [7.82, 0.034, 10.01], [2.351, 10.152, 11.742], [3.49, 7.952, 6.483], [2.382, 8.523, 11.844], [9.347, 6.514, 11.386], [9.245, 0.772, 9.724], [9.459, 7.286, 14.026], [8.546, 9.016, 5.27], [3.231, 4.039, 15.275], [6.987, 0.029, 8.622], [0.841, 7.789, 7.127], [8.214, 6.169, 5.5], [1.482, 3.083, 5.896], [3.193, 8.001, 10.55], [8.598, 6.807, 12.813], [6.249, 7.796, 6.189], [5.566, 3.624, 7.145], [2.236, 5.169, 9.43], [7.386, 7.759, 12.352], [1.398, 0.582, 9.424], [2.477, 4.132, 6.664], [10.492, 2.224, 7.839], [9.584, 3.844, 12.334], [5.637, 8.575, 10.902], [3.21, 1.982, 10.821], [2.679, 9.946, 18.372], [5.664, 2.043, 7.457], [4.088, 3.887, 6.516], [4.992, 8.235, 8.516], [2.689, 0.526, 10.399], [6.736, 4.058, 6.096], [0.858, 5.64, 10.148], [9.41, 3.754, 5.913], [3.296, 0.196, 22.517], [8.728, 7.1, 20.301], [1.884, 5.453, 23.002], [2.304, 3.823, 18.836], [7.464, 7.057, 18.798], [8.504, 1.954, 24.482], [8.506, 8.95, 24.483], [2.08, 5.47, 20.88], [0.768, 0.203, 22.717], [6.02, 3.704, 22.717], [0.446, 8.954, 24.529], [6.156, 5.621, 18.995], [9.8, 0.202, 24.109], [-0.006, 0.23, 19.159], [4.587, 5.338, 20.264], [1.884, 8.952, 23.002], [4.122, 9.292, 16.173], [8.505, 5.454, 24.484], [9.749, 8.844, 20.551], [8.584, 3.748, 20.406], [7.233, 1.605, 20.827], [4.698, 7.147, 18.393], [7.311, 5.506, 20.899], [7.199, 9.412, 20.817], [3.404, 7.186, 20.382], [4.474, 9.136, 18.163], [8.548, 7.197, 22.525], [3.254, 8.95, 24.475], [8.548, 0.198, 22.526], [0.446, 1.954, 24.53], [0.85, 8.827, 19.067], [4.536, 9.024, 20.26], [0.837, 5.426, 19.157], [6.02, 0.205, 22.717], [3.295, 3.7, 22.519], [0.767, 3.703, 22.714], [4.548, 7.203, 24.104], [10.102, 2.342, 14.889], [7.136, 8.954, 23.01], [1.882, 1.954, 23.002], [9.828, 5.368, 20.583], [5.694, 1.953, 24.53], [7.158, 3.79, 19.044], [8.094, 0.357, 14.132], [2.033, 2.133, 20.85], [4.547, 0.202, 24.102], [9.8, 3.702, 24.108], [0.787, 2.081, 19.257], [4.722, 2.116, 19.936], [0.769, 7.202, 22.716], [6.021, 7.204, 22.719], [3.47, 3.586, 20.444], [4.548, 3.702, 24.103], [5.694, 5.452, 24.531], [0.847, 1.996, 17.223], [8.89, 0.169, 20.549], [5.52, 4.664, 17.252], [7.134, 1.954, 23.009], [3.253, 1.951, 24.473], [3.255, 5.454, 24.474], [0.448, 5.452, 24.529], [9.8, 7.202, 24.108], [2.57, 7.324, 15.564], [9.892, 3.563, 16.644], [3.297, 7.198, 22.518], [8.972, 5.145, 15.848], [9.986, 3.683, 18.741], [8.545, 3.701, 22.526], [7.135, 5.454, 23.011], [5.694, 8.955, 24.53], [5.545, 0.287, 20.523], [10.168, 7.086, 18.765], [6.908, 4.504, 15.171], [6.047, 0.942, 13.17], [4.164, 8.095, 14.713], [10.355, 1.353, 12.286], [7.734, 5.39, 13.018], [3.078, 7.987, 13.174], [4.177, 3.13, 12.928], [1.89, 0.185, 16.289], [1.964, 8.582, 20.818], [5.199, 6.694, 15.059], [2.193, 6.969, 18.741], [6.085, 2.37, 17.642], [9.745, 2.068, 20.653], [0.538, 8.971, 17.056], [3.305, 5.557, 16.857], [0.875, 5.16, 17.026], [5.816, 0.112, 18.489], [3.136, 1.354, 14.693], [8.006, 2.811, 16.601], [10.571, 7.072, 15.967], [0.331, 10.127, 14.544], [9.768, 0.884, 13.964], [5.196, 9.316, 13.882]]}, "notes_on_the_results": {"known_limit": "Where our DFT code holds a lanthanide's 4f shell in the core, it uses pslibrary's PAW files with an added f projector. That projector was set by agreement with VASP, so a repeat in VASP isn't wholly independent. "}, "run_times": ["melt and quench of 2 cells with the learned potential PET-MAD, 64 runs (167 atoms): 3,200 to 5,192 s each on 4 vCPUs (AMD EPYC, Intel Xeon).", "r²SCAN relaxation in our DFT code, 128 runs (167 atoms): 168 to 844 s each on 16 vCPUs (AMD EPYC, Intel Xeon).", "HSE06 single point in our DFT code, 4 runs (167 atoms): 476 to 1,114 s each on 16 vCPUs (AMD EPYC, Intel Xeon)."]}